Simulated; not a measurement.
{"formula": "LaNiPtAl5", "space_group": "Imm2", "property": "orbital make-up of the electronic states", "method": {"name": "r²SCAN, with Löwdin's projections of the states", "program": "our DFT code", "known_error": "In our tests on 61 crystals, our DFT code and VASP agreed within 0.05 eV on a centre and 1 point on a share nine times in ten, but another choice of orbitals often changes a share by 10 to 60% of itself, and typically moves a centre by 0.1 eV, or by 0.3 for an early metal's d and 0.7 for a metal's p."}, "notes": ["Our DFT code projects the states on free atoms' orbitals, made orthogonal by Löwdin's method, and our own script averages over energy, so counts and shares are approximate.", "A shell's centre is the mean energy of the middle 80% of its filled states, over all its element's atoms, and its marks are the means around their 10% and 90% points. Its count includes its share of the bonds, so a formally empty shell has one too.", "Energies are from the Fermi level, and states are counted down to −12 eV, or −17 for La 5d and Al 3p. A shell may have gaps between its marks, so its centre is a mean and needn't be a level. Weight in a distant band can pull a mark far out, and the centre too.", "Densities of states are of both spins, and are converged to about 5%, except beside narrow peaks and in dips. Those at the Fermi level are averaged over about 0.1 eV, so beside a steep edge they take in its tail.", "The rest of the states lies in shells that aren't named, such as most elements' outer s, or in no orbital, as between the atoms. Most metals' empty p shells aren't projected on, so their neighbours' counts and shares take in part of that weight.", "The d shell of La is wide enough to take in part of the neighbours' states, so its weight in the filled states and at the Fermi level can be too high.", "The f shell of La is empty in the free atom, so its count is mixed in from other states, and its weight in the filled states and at the Fermi level depends much on the projection.", "These states are calculated without spin–orbit coupling, which would split Pt 5d."], "values": {"filled_shells": {"La 5d": {"electrons_per_atom": 2.2, "centre_eV": -2.48, "lower_mark_eV": -6.2, "upper_mark_eV": -0.5}, "La 4f": {"electrons_per_atom": 0.2, "centre_eV": -1.59, "lower_mark_eV": -4.6, "upper_mark_eV": -0.2}, "Ni 3d": {"electrons_per_atom": 8.9, "centre_eV": -2.44, "lower_mark_eV": -3.5, "upper_mark_eV": -1.3}, "Pt 5d": {"electrons_per_atom": 9.0, "centre_eV": -4.67, "lower_mark_eV": -6.0, "upper_mark_eV": -2.6}, "Al 3p": {"electrons_per_atom": 2.2, "centre_eV": -3.65, "lower_mark_eV": -7.8, "upper_mark_eV": -0.8}}, "states_at_the_fermi_level_per_eV_per_atom": 0.29, "mean_states_per_eV_per_atom_in_ranges_from_the_fermi_level": {"−1.5 to 0 eV": 0.45, "−0.3 to 0 eV": 0.28, "0 to 0.3 eV": 0.32, "0 to 1.5 eV": 0.32}, "shares_at_the_fermi_level_percent": {"Al 3p": 44, "La 5d": 18, "Ni 3d": 12, "Pt 5d": 7, "La 4f": 4, "the rest": 15}, "states_at_the_fermi_level_per_eV_per_atom_of_its_element": {"La 5d": 0.42, "La 4f": 0.092, "Ni 3d": 0.27, "Pt 5d": 0.15, "Al 3p": 0.2}}, "structure": {"cell": {"a": 4.076, "b": 7.147, "c": 9.819}, "sites": [["La", "2a", 0, 0, 0], ["Ni", "2b", 0, 0.5, 0.2434], ["Pt", "2b", 0, 0.5, 0.7692], ["Al", "2b", 0, 0.5, 0.0134], ["Al", "4d", 0, 0.1833, 0.6634], ["Al", "4d", 0, 0.1952, 0.3473]], "relaxed_in": "r²SCAN", "starting_structure": "a calculated one from the Open Quantum Materials Database"}, "ground_state": {"method": "r²SCAN", "program": "our DFT code", "energy_above_hull_meV_per_atom": 11, "magnetic_order": "none"}, "notes_on_the_results": {"notes": ["Within 1.5 eV of the Fermi level the density of states, per eV and atom and averaged over about 0.1 eV, is highest (0.69) at −1.35 eV. Within 1.5 eV of the Fermi level it is lowest (0.28) at −0.15 eV."]}, "run_times": {"this_property": ["Our DFT code, r²SCAN single point with density of states (8 atoms, 10×10×10 k-mesh, 19×19×19 k-mesh for the density of states): 62 s on 16 vCPUs (AMD EPYC)."]}}